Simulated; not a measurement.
{"formula": "PdRh3Se8", "space_group": "C2/m", "property": "relaxed structure and formation energy", "method": {"name": "r²SCAN+rVV10", "program": "dft", "known_error": "On layered crystals in our tests, it missed measured formation enthalpies by 0.08 eV per atom and volumes by 1.9% on average. Its competing phases and elements may have used any of our builds. Put on one zero, their energies agreed within 0.13 meV per atom in nine of ten, but about one magnetic run in fifty ended in another state."}, "notes": ["The hull is built from a list of measured and predicted phases of these elements, in the same method. Most of those were relaxed by a learned potential and then loosely by DFT, which in a few left the potential's cell as it was.", "In our tests the cohesive energies of 22 transition metals missed by 0.4 eV per atom on average, and a compound carries its elements' errors in proportion.", "The states at the Fermi level are averaged over about 0.1 eV.", "A label such as Rh1 counts that element's sites, in the structure's order.", "The formation energy is relative to fcc Pd (ferromagnetic in r²SCAN+rVV10, unlike the real metal; the moments lower that metal by about 10 meV per Pd atom), fcc Rh and trigonal Se.", "Our list of phases has no other structure of this formula, so none was compared."], "structure": {"cell": {"a": 10.019, "b": 7.361, "c": 8.057, "beta": 128.02}, "sites": [["Pd", "2a", 0, 0, 0], ["Rh", "2b", 0, 0.5, 0], ["Rh", "4f", 0.25, 0.25, 0.5], ["Se", "4i", 0.0402, 0, 0.3419], ["Se", "4i", 0.4607, 0, 0.6632], ["Se", "8j", 0.2124, 0.2532, 0.1666]], "relaxed_in": "r²SCAN+rVV10", "before_relaxation": {"source": "a calculated one from the Alexandria database", "space_group": "C2/m", "cell": {"a": 10.1, "b": 7.472, "c": 8.119, "beta": 127.67}, "sites": [["Pd", "2a", 0, 0, 0], ["Rh", "2b", 0, 0.5, 0], ["Rh", "4f", 0.25, 0.25, 0.5], ["Se", "4i", 0.0424, 0, 0.3449], ["Se", "4i", 0.4589, 0, 0.6615], ["Se", "8j", 0.2106, 0.2536, 0.1649]]}}, "values": {"formation_energy_eV_per_atom": -0.429, "energy_above_hull_meV_per_atom": 48, "cohesive_energy_eV_per_atom": 4.06, "band_gap_eV": 0.0, "states_at_fermi_level_per_eV_per_atom": 0.48, "unenhanced_sommerfeld_coefficient_mJ_per_K2_per_mol_of_atoms": 1.12, "density_g_per_cm3": 7.43, "volume_Å3_per_atom": 19.51, "magnetic_order": "none", "dimensions_of_bonding": 2, "is_polar": false, "nearest_neighbours_Å": {"Rh–Se": 2.47, "Pd–Se": 2.51}, "neighbours": {"Pd": "6 Se (4 at 2.51 and 2 at 2.53 Å) [PdSe₆ octahedron, angles 84 to 96°]", "Rh1": "6 Se (4 at 2.47 and 2 at 2.49 Å) [RhSe₆ octahedron, angles 84 to 96°]", "Rh2": "6 Se (2 at 2.47 and 4 at 2.48 Å) [RhSe₆ octahedron, angles 84 to 96°]", "Se1": "2 Rh at 2.48 Å and 1 Pd at 2.53 Å", "Se2": "3 Rh (2 at 2.48 and 1 at 2.49 Å)", "Se3": "2 Rh at 2.47 Å and 1 Pd at 2.51 Å"}, "shortest_distances_of_other_pairs_Å": {"Pd–Rh": 3.67, "Rh–Rh": 3.67}, "lowest_mixture_of_other_formulas": [{"formula": "Rh3Se8", "space_group": "R-3", "share_of_atoms": 0.458, "formation_energy_eV_per_atom": -0.474, "structure_is_from": "the Materials Project"}, {"formula": "RhSe2", "space_group": "Pnma", "share_of_atoms": 0.375, "formation_energy_eV_per_atom": -0.525, "structure_is_from": "the Materials Project"}, {"formula": "PdSe", "space_group": "P4_2/m", "share_of_atoms": 0.167, "formation_energy_eV_per_atom": -0.378, "structure_is_from": "the Materials Project"}], "energy_above_that_mixture_meV_per_atom": 48}, "notes_on_the_results": {"notes": ["DFT reaches this structure both by itself and after a learned potential has taken the relaxation's first steps. No distortion of lower symmetry was looked for, except any that an order of spins or orbitals brings, so the crystal may be unstable against one.", "Through its 6 Se, Pd shares edges with 6 Rh. Through its 6 Se, each Rh shares edges with 2 Pd and 4 Rh.", "The strongest bonds, judged by their lengths, form layers, and the shortest contact between those is Se–Se at 3.11 Å.", "No lower state came from starting with parallel or opposed spins."]}, "run_times": {"relaxation_and_ground_state": ["The learned potential PET-MAD, first guess at the structure, which DFT may not use (12 atoms): 11 s on 4 vCPUs (Intel Xeon).", "r²SCAN+rVV10 single point, 2 runs (12 atoms, 36 k-points, spin-polarised): 24 to 25 s each on 4 vCPUs (Intel Xeon).", "r²SCAN+rVV10 single point, 10 runs (light settings): from 7 s (12 atoms, 160 k-points) to 32 s (24 atoms, 80 k-points, spin-polarised) on 16 vCPUs, summing to 2.7 min.", "r²SCAN+rVV10 relaxation, 5 runs (12 atoms): from 9 s (72 k-points, 5 steps) to 23 s (384 k-points, 5 steps) on 16 vCPUs (AMD EPYC), summing to 77 s.", "r²SCAN+rVV10 single point with band energies (12 atoms, 189 k-points, bands at 284 k-points): 17 s on 16 vCPUs (AMD EPYC).", "Together these used 72 vCPU-minutes."]}}